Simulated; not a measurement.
{"material": "amorphous ZrSiO₄", "defect": "electrons trapped by the film itself, singly and as a closed-shell pair", "method": "These results are calculated by density functional theory, in the hybrid HSE06 unless a key names another functional. The film is modelled by 6 periodic cells, with no surface, which were chosen from 8 for a low energy, a wide gap and few dangling bonds. First the learned potential PET-MAD-S 1.6 quenched them from the melt at about 70 K/ps, with springs to keep hot anions from pairing. r²SCAN then aged each by keeping whichever of over 100 local disturbances lowered it, and r²SCAN+rVV10 relaxed it to zero stress. Plain r²SCAN then relaxed its atoms once more. Each site is one cell, with the deepest trap that was found in it at each charge. A pair can lie elsewhere than a single carrier, or switch several bonds, so U needn't be one trap's. Our plane-wave PAW DFT code relaxed each charge at fixed volume and spin, first in r²SCAN (500 eV) from distorted starts and from the neighbouring charges' structures, and then in HSE06 (450 eV) from the best of those, at Γ. Spin–orbit coupling and zero-point motion are left out. Charged cells have Kumagai and Oba's correction, and vertical levels that of Gake et al., both in our own code, with the film's dielectric constants from perturbation theory in r²SCAN, at Γ in one to three of its cells.", "known_error": "In our tests, mostly on vacancies, H and main-group guests in oxides and nitrides, a site's thermodynamic level in HSE06 moved by 0.05 eV in VASP at the same structures (root mean square), by 0.2 in a cell four times as large, and by 0.2 with 60% more starts, which moved a mean of six sites by 0.1. Most hardly moved, and a few by 1 eV or more. Those starts moved HSE06's vertical levels by 0.4 eV, and formation energies in both HSE06 and r²SCAN by 0.2, apart from two sites in Si₃N₄. Where we compared them, HSE06's gaps of such cells lay from about 1.5 eV under measured ones (SiO₂ and AlN) to about 1 over (Nb₂O₅), so whether a level near an edge is in a real film's gap isn't settled.", "check_against_measurements": "In HSE06, eleven vertical levels in amorphous oxides were 0.9 eV from measured absorption, photoemission and detrapping energies (root mean square), which misses our bar of 0.6, though an absorption also has the attraction that these leave out. The error in a change was 1.2 eV, against 2.1 for predicting none. HSE06's thermodynamic levels in two silicate glasses failed against redox potentials in melts: under 80% of pairs were in order, and changes were worse than predicting none. A melt compensates each charge and these cells don't, and the errors follow the defect's charge, by about 1 eV for each unit.", "definitions": "A level is the Fermi level at which two relaxed charges are equal in energy, whatever barrier lies between them. A vertical level keeps the atoms of its first charge, and has no attraction between electron and hole. Each method's edges are its own highest filled and lowest empty levels of the same cell with nothing added. They can be tail states, and they and the film's own traps can lie on the miscoordinated atoms that a fast quench leaves. U is the level at which a charge gains an electron less that at which it loses one. A carrier counts as spread if under about half of it lies in a sphere of 15 atoms' volume. So small a cell can't hold a shallow, hydrogen-like state. A state with no unpaired electron is spin-restricted. Each method has its own state of each charge, which is the lowest that it found, except that one with a spread carrier has to be 0.7 eV lower to count. Charges that weren't tried can be lower, as the film itself can trap further carriers. A bond is any contact within 0.45 Å of the covalent radii's sum that no third atom bridges at over 80°. An atom's spin or share is that in its Voronoi cell.", "charges_tried": ["0", "−1", "−2"], "site": "4 of 6", "the_host_cells_atoms_by_number_of_bonds_in_r2scan": {"O": {"2": 33, "3": 35, "4": 4}, "Si": {"4": 17, "5": 1}, "Zr": {"6": 12, "7": 6}}, "structure_before_relaxing_made_from_the_r2scan_host": {"lattice_angstrom": [[10.846, 0.21, 0.172], [0.213, 11.21, -0.001], [0.174, 0.002, 11.579]], "positions_angstrom": {"O1": [8.57, 2.97, 5.72], "O2": [5.64, 5.41, 5.76], "O3": [2.3, 5.78, 4.35], "O4": [2.47, 7.05, 11.01], "O5": [10.62, 5.9, 10.34], "O6": [0.46, 8.0, 5.78], "O7": [3.17, 10.49, 6.96], "O8": [10.67, 8.79, 9.89], "O9": [7.76, 0.84, 7.7], "O10": [6.37, 3.26, 7.26], "O11": [8.54, 9.72, 11.1], "O12": [6.51, 10.5, 3.13], "O13": [4.88, 1.15, 6.89], "O14": [5.99, 8.44, 1.15], "O15": [8.59, 6.03, 6.88], "O16": [7.96, 0.76, 4.34], "O17": [9.35, 3.87, 8.25], "O18": [7.89, 5.31, 4.38], "O19": [8.63, 9.18, 2.43], "O20": [5.11, 4.96, 3.17], "O21": [10.16, 7.31, 1.25], "O22": [7.58, 3.14, 3.2], "O23": [6.12, 10.3, 8.49], "O24": [3.49, 7.21, 6.15], "O25": [8.72, 9.7, 8.37], "O26": [3.63, 1.15, 0.22], "O27": [5.93, 10.76, 11.04], "O28": [5.2, 2.65, 4.39], "O29": [7.35, 4.81, 9.73], "O30": [5.32, 3.8, 11.09], "O31": [1.43, 4.14, 6.66], "O32": [4.11, 11.25, 4.72], "O33": [5.93, 7.72, 7.25], "O34": [2.47, 8.64, 8.59], "O35": [10.5, 1.64, 6.96], "O36": [5.76, 6.27, 11.53], "O37": [3.07, 11.15, 2.49], "O38": [9.95, 3.52, 11.6], "O39": [9.89, 1.64, 9.59], "O40": [2.86, 3.35, 3.25], "O41": [3.73, 10.82, 9.44], "O42": [1.37, 2.34, 8.55], "O43": [0.93, -0.23, 8.57], "O44": [7.2, 9.99, 6.17], "O45": [10.65, 5.83, 5.38], "O46": [9.45, 0.94, 0.59], "O47": [3.59, 8.78, 3.79], "O48": [9.92, 4.56, 2.79], "O49": [2.41, 6.13, 8.23], "O50": [8.32, 7.53, 9.67], "O51": [2.47, 1.77, 6.2], "O52": [6.78, 0.91, 1.2], "O53": [3.73, 3.32, 7.87], "O54": [5.7, 1.97, 9.26], "O55": [10.0, 10.4, 5.1], "O56": [10.48, 0.89, 3.0], "O57": [1.19, 0.58, 0.6], "O58": [5.08, 2.56, 1.94], "O59": [4.05, 6.93, 2.04], "O60": [4.88, 8.51, 9.91], "O61": [4.96, 5.71, 9.15], "O62": [3.18, 9.71, 0.42], "O63": [10.66, 6.79, 7.75], "O64": [10.86, 9.95, 1.33], "O65": [8.8, 7.97, 5.36], "O66": [7.84, 5.43, 1.69], "O67": [6.12, 7.45, 3.95], "O68": [1.23, 4.86, 1.47], "O69": [7.8, 2.2, 10.7], "O70": [1.63, 10.22, 4.55], "O71": [11.0, 8.53, 3.45], "O72": [11.0, 3.1, 4.73], "Si73": [10.66, 0.35, 1.49], "Si74": [2.9, 11.24, 0.87], "Si75": [9.88, 7.08, 6.23], "Si76": [3.12, 10.29, 3.84], "Si77": [0.23, 1.2, 8.3], "Si78": [0.4, 9.18, 4.62], "Si79": [2.58, 10.24, 8.44], "Si80": [9.07, 8.97, 9.78], "Si81": [10.16, 8.69, 2.05], "Si82": [5.18, 10.12, 9.76], "Si83": [7.49, 10.5, 7.68], "Si84": [3.55, 0.56, 6.19], "Si85": [9.39, 2.11, 11.12], "Si86": [8.33, 4.58, 2.99], "Si87": [2.26, 2.92, 7.33], "Si88": [5.08, 2.43, 7.86], "Si89": [4.44, 3.47, 3.1], "Si90": [5.85, 5.13, 10.37], "Zr91": [9.0, 5.82, 9.06], "Zr92": [6.68, 3.81, 5.23], "Zr93": [5.59, 1.87, 11.45], "Zr94": [1.73, 6.25, 6.35], "Zr95": [6.93, 6.95, 5.8], "Zr96": [4.05, 6.89, 4.14], "Zr97": [7.11, 10.05, 0.98], "Zr98": [1.15, 4.36, 3.39], "Zr99": [10.35, 5.33, 0.81], "Zr100": [8.01, 9.9, 4.4], "Zr101": [7.82, 2.53, 8.68], "Zr102": [4.26, 7.27, 8.21], "Zr103": [1.16, 7.15, 9.56], "Zr104": [3.88, 7.88, 0.24], "Zr105": [9.87, 1.35, 4.86], "Zr106": [10.11, 4.05, 6.37], "Zr107": [6.4, 1.32, 3.09], "Zr108": [6.13, 6.57, 1.91]}}, "gap_in_hse06_ev": 5.34, "gap_in_r2scan_ev": 4.04, "levels": [{"charges": "0/−1", "above_valence_edge_in_hse06_ev": 4.72, "below_conduction_edge_in_hse06_ev": 0.62, "above_valence_edge_in_r2scan_ev": 3.8}, {"charges": "−1/−2", "above_valence_edge_in_hse06_ev": 4.91, "below_conduction_edge_in_hse06_ev": 0.43, "above_valence_edge_in_r2scan_ev": 4.11}, {"charges": "0/−2", "above_valence_edge_in_hse06_ev": 4.81, "below_conduction_edge_in_hse06_ev": 0.53, "above_valence_edge_in_r2scan_ev": 3.95}], "vertical_levels": [{"from_charge": "−1", "to_charge": "0", "above_valence_edge_in_hse06_ev": 3.31, "below_conduction_edge_in_hse06_ev": 2.03}, {"from_charge": "−1", "to_charge": "−2", "above_valence_edge_in_hse06_ev": 5.82, "below_conduction_edge_in_hse06_ev": -0.48, "notes_on_hse06": ["Here it lies within the conduction band."]}, {"from_charge": "−2", "to_charge": "−1", "above_valence_edge_in_hse06_ev": 3.74, "below_conduction_edge_in_hse06_ev": 1.6}], "u_by_charge_in_hse06_ev": {"−1": 0.19}, "states_in_hse06": [{"charge": "0", "unpaired_electrons": 0, "lowest_of_the_charges_tried_at_fermi_levels": "below 4.72 eV", "unpaired_electrons_tried_in_either_method": [0], "starts": {"HSE06": 1, "r²SCAN": 4}, "largest_force_ev_per_angstrom": 0.011, "relaxed_positions_of_atoms_that_moved_over_0.15_angstrom": {"O2": [5.74, 5.31, 5.85], "O15": [8.46, 6.26, 7.02], "O33": [5.8, 7.78, 7.14], "O45": [10.55, 5.8, 5.54], "Zr106": [10.21, 3.94, 6.39]}}, {"charge": "−1", "unpaired_electrons": 1, "carriers": "bound", "lowest_of_the_charges_tried_at_fermi_levels": "above 4.72 eV and below 4.91 eV", "correction_included_in_hse06_ev": 0.11, "atoms_with_most_spin": [{"atom": "Zr95", "spin": 0.38, "bonds": "O at 1.95, O at 2.10, O at 2.13, O at 2.20, O at 2.23, O at 2.25 Å"}, {"atom": "Zr92", "spin": 0.27, "bonds": "O at 2.04, O at 2.09, O at 2.11, O at 2.12, O at 2.15, O at 2.36 Å"}], "other_minima": [{"uncorrected_energy_over_this_in_hse06_ev": 0.1, "unpaired_electrons": 1}], "unpaired_electrons_tried_in_either_method": [1], "starts": {"HSE06": 6, "r²SCAN": 12}, "largest_force_ev_per_angstrom": 0.016, "relaxed_positions_of_atoms_that_moved_over_0.15_angstrom": {"O2": [5.37, 5.41, 5.41], "O20": [5.05, 4.92, 2.91], "O25": [8.73, 9.82, 8.49], "O33": [5.96, 7.51, 7.21], "O37": [3.28, 11.0, 2.47], "O47": [3.76, 8.72, 3.96], "O57": [1.26, 0.57, 0.74], "O67": [6.19, 7.32, 3.83], "Si76": [3.24, 10.2, 3.86], "Zr95": [6.96, 6.75, 5.73], "Zr96": [4.13, 6.76, 4.18]}}, {"charge": "−2", "unpaired_electrons": 0, "carriers": "bound", "lowest_of_the_charges_tried_at_fermi_levels": "above 4.91 eV", "correction_included_in_hse06_ev": 0.5, "trapped_pairs": [{"what": "a pair of electrons", "mainly_on": [{"atom": "Zr95", "share": 0.2, "bonds": "O at 1.94, O at 2.07, O at 2.14, O at 2.18, O at 2.27, O at 2.35 Å"}, {"atom": "Zr92", "share": 0.2, "bonds": "O at 2.02, O at 2.09, O at 2.14, O at 2.15, O at 2.20, O at 2.36 Å"}, {"atom": "Zr106", "share": 0.19, "bonds": "O at 2.02, O at 2.03, O at 2.15, O at 2.15, O at 2.21, O at 2.28 Å"}]}], "unpaired_electrons_tried_in_either_method": [0], "starts": {"HSE06": 1, "r²SCAN": 16}, "largest_force_ev_per_angstrom": 0.029, "relaxed_positions_of_atoms_that_moved_over_0.15_angstrom": {"O1": [8.35, 2.77, 5.79], "O2": [5.44, 5.44, 5.46], "O6": [0.5, 8.19, 5.75], "O7": [2.99, 10.54, 6.92], "O9": [7.7, 0.92, 7.87], "O10": [6.17, 3.24, 7.3], "O13": [4.78, 1.06, 6.97], "O15": [8.74, 6.36, 7.02], "O17": [9.28, 3.99, 8.12], "O18": [8.11, 5.17, 4.43], "O20": [4.99, 4.9, 3.0], "O31": [1.69, 4.25, 6.4], "O33": [5.98, 7.55, 7.22], "O35": [10.43, 1.17, 6.89], "O37": [3.42, 11.0, 2.42], "O38": [9.97, 3.64, 11.48], "O42": [1.14, 2.44, 8.25], "O43": [1.0, -0.13, 8.76], "O44": [7.32, 10.14, 6.23], "O45": [10.65, 6.03, 5.41], "O46": [9.57, 1.08, 0.54], "O47": [3.8, 8.71, 3.94], "O53": [3.59, 3.17, 7.97], "O55": [10.02, 10.43, 4.87], "O56": [10.45, 1.09, 3.03], "O57": [1.27, 0.59, 0.8], "O63": [10.83, 7.01, 7.77], "O64": [10.76, 10.06, 1.42], "O67": [6.23, 7.28, 3.85], "O70": [1.72, 10.18, 4.3], "O72": [10.7, 3.3, 4.85], "Si75": [9.99, 7.34, 6.27], "Si76": [3.29, 10.19, 3.8], "Si78": [0.44, 9.22, 4.48], "Si87": [2.2, 2.96, 7.16], "Si88": [4.97, 2.34, 7.93], "Zr95": [7.02, 6.72, 5.81], "Zr96": [4.13, 6.75, 4.21], "Zr101": [7.73, 2.67, 8.65], "Zr106": [9.41, 4.44, 6.15]}}]}